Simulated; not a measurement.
{"formula": "MnIrZn2", "space_group": "Fm-3m", "property": "Mössbauer parameters", "of": {"nucleus": "193Ir"}, "method": {"name": "r²SCAN", "program": "dft", "known_error": "These runs use the DFT code's usual PAW data, as the ground state did."}, "notes": ["The hyperfine field rests on the calculated magnetic order, leaves out its orbital and dipolar parts, which can be as large, and isn't given as a value. It has hardly been tested at this nucleus, and may be several times off.", "Spin–orbit coupling is left out, which can move the gradients at and beside Ir. In our tests it moved some heavy elements' by next to nothing, and Bi's in Bi₂Se₃ by over half.", "The gradients are those of the magnetic state, whose order, uneven filling of the orbitals or slight distortion can give a site a gradient or an asymmetry that the structure's symmetry forbids.", "The remaining notes are on the crystal's structure and ground state.", "r²SCAN can give a metal moments that are too large, or that the real one lacks, and can choose the wrong order."], "caution": "The crystal's structure or ground state is in some doubt; see the notes after the results.", "structure": {"cell": {"a": 6.03}, "sites": [["Mn", "4a", 0, 0, 0], ["Ir", "4b", 0.5, 0.5, 0.5], ["Zn", "8c", 0.25, 0.25, 0.25]], "relaxed_in": "r²SCAN", "starting_structure": "a calculated one from the Open Quantum Materials Database"}, "values": {"sites": {"Ir": {"isomer_shift_mm_per_s": -0.19, "quadrupole_splitting_mm_per_s": -0.17, "Vzz_1e21_V_per_m2": -1.09, "asymmetry": 0, "Vzz_axis": "along ⟨111⟩ (towards a neighbouring Zn)", "contact_hyperfine_field_T": null}}}, "ground_state": {"method": "r²SCAN", "program": "dft", "energy_above_hull_meV_per_atom": 0, "magnetic_order": "antiferromagnetic"}, "notes_on_the_results": {"notes": ["The parameters are for atoms at rest. Velocities are for the γ ray of 73 keV. The splitting has the sign of eQVzz, for the ground level's tabulated quadrupole moment Q of +751 mb (Stone, IAEA, INDC(NDS)-0833, 2021).", "At Ir, a coarser mesh of k-points changes the quadrupole splitting by 0.01 mm/s.", "At Ir the calculation gives a contact hyperfine field of zero.", "By Löwdin's projections in the DFT code, Ir's d orbitals hold 8.55 electrons, and dxy + dx²−y² − (dxz + dyz)/2 − dz² is 0.00, with z along the axis of Vzz. These counts move charge from anions to cations, so they compare only between sites with like neighbours, and to about 0.03 electron. A positive imbalance makes Vzz more positive, but uneven p orbitals, which aren't counted, often outweigh it.", "The isomer shift is against Ir metal, from the density at the nucleus by a straight line that is fitted to the measured shifts of 7 sites. So few sites make the known error itself unsure, and five of them are complex ions, which we calculated in salts of our own choice.", "The structure's symmetry would allow no gradient at Ir, but the magnetic order, or a distortion too slight to be shown, breaks that symmetry.", "The remaining notes are on the crystal's structure and ground state.", "In its magnetic order, a distortion strains the crystal by up to 0.3%, which is averaged out in the structure that is given."]}, "run_times": {"this_property": ["r²SCAN single point with electric field gradients (8 atoms, 4,000 k-points, spin-polarised): 73 s on 16 vCPUs (Intel Xeon).", "r²SCAN single point with electric field gradients on a coarser k-mesh as a check (8 atoms, 1,728 k-points, spin-polarised): 75 s on 4 vCPUs (Intel Xeon).", "r²SCAN single point (8 atoms, 864 k-points, spin-polarised): 32 s on 4 vCPUs (Intel Xeon).", "Together these used 27 vCPU-minutes."]}}